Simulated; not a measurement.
{"formula": "YBi(BO3)2", "space_group": "R-3", "property": "quasiparticle band gap", "method": {"name": "G₀W₀ from r²SCAN, without phonons or spin–orbit coupling, but for the values that name the coupling", "program": "dft", "known_error": "In our tests on nine simple compounds of Tl, Pb or Bi, G₀W₀ from r²SCAN was 0.3 eV too wide on average with spin–orbit coupling."}, "notes": ["For the gap with spin–orbit coupling, each band edge is moved as the coupling moves it in r²SCAN.", "Excitons absorb light below this gap: by some tens of meV in a covalent semiconductor, by up to several tenths of an eV in an oxide, and by 1 to 4 eV where molecular ions or separate groups, such as NO₂⁻ or VO₄³⁻, hold them.", "The DFT code gives the quasiparticle levels, and our own scripts extrapolate them in plane waves and k-points and interpolate them onto a denser mesh of k-points.", "Coordinates of k are in the reciprocal axes of the conventional cell."], "caution": "Some of these results are doubtful; see the notes after them.", "values": {"band_gap_eV": 5.93, "gap_type": "indirect", "valence_top_at": "near k = (0.21, 0.15, 0.4)", "conduction_bottom_at": "zone-boundary point k = (0.5, 0, 0.5)", "least_direct_gap_eV": 6.06, "least_direct_gap_at": "zone-boundary point k = (0.5, 0, 0.5)", "numerical_error_eV": 0.1, "quasiparticle_weight_at_valence_top": 0.79, "quasiparticle_weight_at_conduction_bottom": 0.84, "gap_between_the_same_states_in_r²SCAN_eV": 4.32, "gap_between_the_same_states_with_bare_exchange_eV": 12.7, "band_gap_with_spin_orbit_eV": 5.11, "valence_top_with_spin_orbit_at": "near k = (0.19, 0.16, 0.47)", "least_direct_gap_with_spin_orbit_eV": 5.24}, "structure": {"cell": {"a": 5.052, "c": 16.888}, "sites": [["Y", "3a", 0, 0, 0], ["Bi", "3b", 0, 0, 0.5], ["B", "6c", 0, 0, 0.2512], ["O", "18f", 0.0155, 0.2802, 0.7485]], "relaxed_in": "r²SCAN", "starting_structure": "a calculated one, made by putting other elements into a structure from the Materials Project or the Crystallography Open Database and relaxing it with the learned potential PET-OMat"}, "ground_state": {"method": "r²SCAN", "program": "dft", "energy_above_hull_meV_per_atom": 23, "band_gap_eV": 4.32, "band_gap_with_spin_orbit_eV": 3.5, "magnetic_order": "none"}, "notes_on_the_results": {"notes": ["Those differ slightly, which adds to the error of any difference between the runs, and can by itself fail a check.", "On 64 k-points, with the screening and the empty bands cut off at 100 eV, G₀W₀'s gap is an unconverged 5.50 eV. Extrapolating the mesh, from 32 and 64 points, changes that by 0.00 eV. Extrapolating the basis, by runs with harder PAW files and cutoffs of up to 260 eV on a coarser mesh, and by a remainder that is fitted to higher cutoffs in small cells, changes it by +0.43 eV. An edge lies between the mesh's points, where the correction is interpolated. The numerical error is about ±0.10 eV, mostly from the basis."]}, "run_times": {"this_property": ["G₀W₀@r²SCAN quasiparticle energies with their ground state, 3 runs (10 atoms, 317 bands, 100 eV screening cutoff): from 9 s (4 k-points) to 65 s (4×4×4 k-mesh) on 4 vCPUs (Intel Xeon), summing to 1.8 min.", "G₀W₀@r²SCAN quasiparticle energies with their ground state, 3 runs (10 atoms, 4 k-points): from 34 s (342 bands, 105 eV screening cutoff) to 5.2 min (1,223 bands, 260 eV screening cutoff) on 4 vCPUs (Intel Xeon), summing to 6.4 min.", "r²SCAN single point with band energies, 2 runs (10 atoms, 81 k-points): 6 s (bands at 8 k-points) and 6 s (bands at 2 k-points) on 4 vCPUs (Intel Xeon).", "r²SCAN+SOC single point with band energies (10 atoms, 81 k-points, with a search for the band edges over many further k-points): 12 s on 16 vCPUs (Intel Xeon).", "Together these used 37 vCPU-minutes."]}}